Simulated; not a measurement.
{"conductor": "Pt2Al3 (space group P-3m1)", "space_group": "P-3m1 (164)", "shape": "a free-standing wire along [2-1-10]", "atoms_in_the_bare_cut's_repeat": "Al7Pt5", "nominal_diameter_nm_at_r²SCAN's_lattice": 0.76, "series": ["The wires of Pt2Al3 (space group P-3m1) along [2-1-10]", "Conductors' bare wires of about 0.8 nm in diameter"], "about": "The ballistic conductance counts the channels that are open along the current, with the atoms at rest. It's the most that this perfect periodic structure could pass, with ideal contacts, and isn't a resistivity: a real line conducts far less once it's longer than a mean free path, and roughness can scatter its surface's states most.", "method": "Plane-wave PAW DFT in VASP, in r²SCAN, PBEsol, RPBE and PBEsol+SOC, at 450 eV, with the datasets Al and Pt, about 11 Å of vacuum and no dipole correction. The structure is r²SCAN's, and in PBEsol and RPBE it's scaled evenly to that method's own bulk volume, without being relaxed again. PBEsol+SOC adds spin–orbit coupling to PBEsol's converged potential, without further self-consistency. The self-consistent run, which gives the work function, has a Gaussian smearing of 0.06 eV, and k-points that span 60 Å or more. In its fixed potential we took the bands and their slopes at 70 k-points in r²SCAN, on a mesh that is 6 times as fine near the Fermi level. Our own script then continued each level linearly across its cell of that mesh, found the chemical potential at 300 K, and averaged the number of open channels over the electrons' energies. The bulk's values are calculated likewise, along the same direction. The nominal diameter and cross-section are those of a cylinder that holds the conductor's atoms at the bulk's mean volume for an atom. The excess energy is at 0 K, over as much of the bulk crystal as its atoms make, with the rest as Pt metal. That is a lower bound, as the conductor may form a richer compound before it can stand beside that element. 1 fΩ m² is 10⁻¹⁵ Ω m², and one quantum is 77.5 µS.", "structure_found_by": "Of the round cuts of about this diameter through the crystal, we took the one that breaks the fewest bonds for its girth and keeps near the formula, by a count of bonds and not by DFT. It keeps r²SCAN's bulk lattice along its axis, in the shortest repeat. PBEsol relaxed all its atoms, both as cut and from a shaken start with no symmetry. The shaken one ended no lower, to within 5 meV, so r²SCAN then relaxed the other. Longer repeats and other packings weren't searched, so it needn't be the lowest form, and a real wire might reconstruct or break up. r²SCAN's relaxation has 0.1 eV of smearing, and k-points that span 80 Å or more. With those it also tried a start with parallel moments and one with mixed signs. No moment of 0.1 μB stayed that lowers the cell by 3 meV, so the final runs start with no spin. r²SCAN was also searched again with its final run's settings, from parallel and mixed moments, and the lowest settled state is taken if it's over 3 meV lower, in that method alone and with no further relaxation.", "tests": "Our sums gave free electrons' exact conductance within 1% in one, two and three dimensions, but they can miscount at a node or a small gap, usually upwards, unless the mesh there is very fine. Several metals' bulk conductances are within about 1% of those that a second code, our DFT code, gave by another method, and CoSi's and CuAl2's within 3%. A finer mesh moved most tested bulks' by at most about 1%. In six wires, of Cu, Ru, Mo, NiAl, CoSi and NbAs, a cutoff of 600 eV, 5 Å more vacuum or denser k-points in the self-consistent run moved r²SCAN's conductance by at most 1.3%, its excess energy by 0.2% and its work function by 0.09 eV (2%). Two other settings matter more. ", "lab_check": "The conductance hasn't been checked against measurements. The work functions missed our check, on 24 clean faces of ten elements, in films of 1.5 nm or more, against Derry, Kern and Worth's recommended values (as arXiv:1902.07811 quotes them). On average r²SCAN's were 0.28 eV (5.9%) off, PBEsol's 0.20 eV (4.2%) and RPBE's 0.41 eV (8.7%), mostly too low, where our mark was 5%. Their changes between faces were 38 to 43% off, against a mark of 35%, though about 89% had the right sign.", "doubts": ["Some of these results are doubtful; see the notes after them."], "results": {"r²SCAN": {"ballistic_conductance_along": {"[2-1-10]": {"in_quanta_of_2e2_over_h": 2.86, "per_area_of_the_cross_section_per_fOhm_m2": 0.488, "the_bulk's_per_fOhm_m2": 0.484, "over_the_bulk's": 1.01, "quanta_with_the_chemical_potential_shifted_by_eV": {"-0.2": 3.55, "-0.1": 2.48, "+0.1": 4.3, "+0.2": 3.73}, "conductivity_over_the_bulk's_if_all_states_had_one_lifetime": 0.591}}, "density_of_states_at_the_chemical_potential_per_eV_and_atom_of_the_conductor": 0.308, "the_bulk's_density_of_states": 0.167, "work_function_eV": 4.42, "excess_energy_eV_per_atom": 1.04, "excess_energy_per_nominal_surface_J_m2": 1.99}, "PBEsol": {"lengths_scaled_by": 0.9989, "ballistic_conductance_along": {"[2-1-10]": {"in_quanta_of_2e2_over_h": 3.3, "per_area_of_the_cross_section_per_fOhm_m2": 0.565, "the_bulk's_per_fOhm_m2": 0.485, "over_the_bulk's": 1.16, "quanta_with_the_chemical_potential_shifted_by_eV": {"-0.2": 3.51, "-0.1": 2.49, "+0.1": 4.43, "+0.2": 3.59}, "conductivity_over_the_bulk's_if_all_states_had_one_lifetime": 0.623}}, "density_of_states_at_the_chemical_potential_per_eV_and_atom_of_the_conductor": 0.44, "the_bulk's_density_of_states": 0.176, "work_function_eV": 4.41, "excess_energy_eV_per_atom": 1.058, "excess_energy_per_nominal_surface_J_m2": 2.03}, "RPBE": {"lengths_scaled_by": 1.0132, "ballistic_conductance_along": {"[2-1-10]": {"in_quanta_of_2e2_over_h": 3.25, "per_area_of_the_cross_section_per_fOhm_m2": 0.54, "the_bulk's_per_fOhm_m2": 0.474, "over_the_bulk's": 1.14, "quanta_with_the_chemical_potential_shifted_by_eV": {"-0.2": 2.92, "-0.1": 2.26, "+0.1": 4.8, "+0.2": 4.42}, "conductivity_over_the_bulk's_if_all_states_had_one_lifetime": 0.594}}, "density_of_states_at_the_chemical_potential_per_eV_and_atom_of_the_conductor": 0.5, "the_bulk's_density_of_states": 0.181, "work_function_eV": 4.27, "excess_energy_eV_per_atom": 0.845, "excess_energy_per_nominal_surface_J_m2": 1.57}, "PBEsol+SOC": {"lengths_scaled_by": 0.9989, "ballistic_conductance_along": {"[2-1-10]": {"in_quanta_of_2e2_over_h": 3.27, "per_area_of_the_cross_section_per_fOhm_m2": 0.56, "the_bulk's_per_fOhm_m2": 0.478, "over_the_bulk's": 1.17, "quanta_with_the_chemical_potential_shifted_by_eV": {"-0.2": 3.35, "-0.1": 3.12, "+0.1": 4.07, "+0.2": 3.5}, "conductivity_over_the_bulk's_if_all_states_had_one_lifetime": 0.715}}, "density_of_states_at_the_chemical_potential_per_eV_and_atom_of_the_conductor": 0.434, "the_bulk's_density_of_states": 0.178}}, "agreement_on_the_conductance_per_area": {"[2-1-10]": {"range_across_methods_as_percent_of_their_mean": 14, "it_is": "within 3% of the bulk's in at least one method"}}, "inside_the_wire": {"about": "In r²SCAN. The shares of the conductance along [2-1-10] weigh each state by its projections on the atoms' spheres, which favour d orbitals.", "a_bond_joins_atoms_of_the_ideal_cut_within_A": 3.09, "percent_of_the_bulk's_bonds_lost": 33, "mean_change_in_a_bond's_length_percent": -1.6, "widest_distance_across_between_nuclei_A": 7.2, "percent_of_atoms_that_lost_a_bond": 83, "percent_of_the_conductance_on_those": 85}, "structure_in_r²SCAN": {"repeat_A": [[4.2083, 0.0, 0.0]], "currents'_directions": {"[2-1-10]": [1.0, 0.0, 0.0]}, "atoms_A": [["Pt", 2.104, 5.046, 7.517], ["Al", 0.0, 3.976, 8.542], ["Pt", 0.0, 6.245, 9.456], ["Al", 0.0, 6.468, 6.847], ["Al", 2.104, 5.133, 10.238], ["Pt", 2.104, 2.758, 9.738], ["Al", 2.104, 2.525, 7.136], ["Al", 2.104, 7.583, 8.701], ["Al", 2.104, 5.764, 5.238], ["Pt", 0.0, 1.639, 7.955], ["Pt", 0.0, 8.586, 7.932], ["Al", 0.0, 1.878, 10.466]]}, "notes_on_the_results": {"doubts": ["In r²SCAN the conductance changes by over half within 0.1 eV of the chemical potential, so a small error in the levels would move it much."]}, "run_times": ["r²SCAN relaxation of a bulk crystal, in VASP, 4 runs (1 to 5 atoms): 14 to 203 s each on 16 vCPUs (AMD EPYC, Intel Xeon).", "r²SCAN bands of a bulk crystal, in VASP (5 atoms): 246 s on 32 vCPUs (AMD EPYC).", "PBEsol relaxation of a bulk crystal, in VASP, 4 runs (1 to 5 atoms): 8 to 69 s each on 16 vCPUs (AMD EPYC).", "PBEsol bands of a bulk crystal, in VASP (5 atoms): 150 s on 32 vCPUs (Intel Xeon).", "RPBE relaxation of a bulk crystal, in VASP, 4 runs (1 to 5 atoms): 6 to 86 s each on 16 vCPUs (AMD EPYC).", "RPBE bands of a bulk crystal, in VASP (5 atoms): 104 s on 32 vCPUs (AMD EPYC).", "PBEsol bands with spin–orbit coupling of a bulk crystal, in VASP (5 atoms): 819 s on 32 vCPUs (AMD EPYC).", "PBEsol relaxation of a wire, in VASP, 2 runs (12 atoms): 229 to 261 s each on 32 vCPUs (AMD EPYC).", "r²SCAN relaxation of a wire, in VASP (12 atoms): 299 s on 32 vCPUs (AMD EPYC).", "r²SCAN single point of a wire, in VASP, 4 runs (12 atoms): 304 to 355 s each on 32 vCPUs (AMD EPYC, Intel Xeon).", "r²SCAN bands of a wire, in VASP (12 atoms): 667 s on 32 vCPUs (AMD EPYC).", "r²SCAN single point of a bulk crystal, in VASP, 2 runs (1 to 5 atoms): 14 to 490 s each on 16 vCPUs (AMD EPYC).", "PBEsol bands of a wire, in VASP (12 atoms): 217 s on 32 vCPUs (Intel Xeon).", "PBEsol single point of a bulk crystal, in VASP, 2 runs (1 to 5 atoms): 10 to 208 s each on 16 vCPUs (AMD EPYC).", "RPBE bands of a wire, in VASP (12 atoms): 351 s on 32 vCPUs (AMD EPYC).", "RPBE single point of a bulk crystal, in VASP, 2 runs (1 to 5 atoms): 28 to 136 s each on 16 vCPUs (AMD EPYC, Intel Xeon).", "PBEsol bands with spin–orbit coupling of a wire, in VASP (12 atoms): 901 s on 32 vCPUs (AMD EPYC)."]}